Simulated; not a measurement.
{"formula": "Nb8Co2RhSb4", "space_group": "I-42m", "property": "orbital make-up of the electronic states", "method": {"name": "r²SCAN, with Löwdin's projections of the states", "program": "our DFT code", "known_error": "In our tests on 61 crystals, our DFT code and VASP agreed within 0.05 eV on a centre and 1 point on a share nine times in ten, but another choice of orbitals often changes a share by 10 to 60% of itself, and typically moves a centre by 0.1 eV, or by 0.3 for an early metal's d and 0.7 for a metal's p."}, "notes": ["Our DFT code projects the states on free atoms' orbitals, made orthogonal by Löwdin's method, and our own script averages over energy, so counts and shares are approximate.", "A shell's centre is the mean energy of the middle 80% of its filled states, over all its element's atoms, and its marks are the means around their 10% and 90% points. Its count includes its share of the bonds, so a formally empty shell has one too.", "Energies are from the Fermi level, and states are counted down to −12 eV, or −17 for Nb 4d, Sb 5s and Sb 5p. A shell may have gaps between its marks, so its centre is a mean and needn't be a level. Weight in a distant band can pull a mark far out, and the centre too.", "Densities of states are of both spins, and are converged to about 5%, except beside narrow peaks and in dips. Those at the Fermi level are averaged over about 0.1 eV, so beside a steep edge they take in its tail.", "The rest of the states lies in shells that aren't named, such as most elements' outer s, or in no orbital, as between the atoms. Most metals' empty p shells aren't projected on, so their neighbours' counts and shares take in part of that weight.", "These states are calculated without spin–orbit coupling, which would split Sb 5p.", "The remaining notes are on the crystal's structure and ground state.", "r²SCAN puts the magnetic metals Cr, Fe and Co too low in energy beside many of their compounds, so one that has been made can seem unstable, most of all where that element is among its competing phases.", "r²SCAN can give a metal moments that are too large, or that the real one lacks, and can choose the wrong order."], "values": {"filled_shells": {"Nb 4d": {"electrons_per_atom": 4.4, "centre_eV": -2.27, "lower_mark_eV": -5.1, "upper_mark_eV": -0.5}, "Co 3d": {"electrons_per_atom": 7.7, "centre_eV": -2.44, "lower_mark_eV": -3.7, "upper_mark_eV": -0.7}, "Rh 4d": {"electrons_per_atom": 8.5, "centre_eV": -2.56, "lower_mark_eV": -4.7, "upper_mark_eV": -1.0}, "Sb 5s": {"electrons_per_atom": 1.4, "centre_eV": -10.49, "lower_mark_eV": -11.2, "upper_mark_eV": -7.0}, "Sb 5p": {"electrons_per_atom": 3.4, "centre_eV": -3.94, "lower_mark_eV": -5.7, "upper_mark_eV": -1.4}}, "states_at_the_fermi_level_per_eV_per_atom": 0.71, "mean_states_per_eV_per_atom_in_ranges_from_the_fermi_level": {"−1.5 to 0 eV": 0.94, "−0.3 to 0 eV": 0.71, "0 to 0.3 eV": 0.69, "0 to 1.5 eV": 0.68}, "shares_at_the_fermi_level_percent": {"Nb 4d": 66, "Co 3d": 20, "Sb 5p": 5, "Rh 4d": 4, "the rest": 6}, "states_at_the_fermi_level_per_eV_per_atom_of_its_element": {"Nb 4d": 0.87, "Co 3d": 1.04, "Rh 4d": 0.4, "Sb 5s": 0.01, "Sb 5p": 0.13}}, "structure": {"cell": {"a": 10.447, "c": 4.949}, "sites": [["Nb", "16j", 0.0815, 0.2957, 0.2411], ["Co", "4c", 0, 0.5, 0], ["Rh", "2a", 0, 0, 0], ["Sb", "8i", 0.1477, 0.1477, 0.722]], "relaxed_in": "r²SCAN", "starting_structure": "a calculated one, made by putting other elements into a structure from the Materials Project or the Crystallography Open Database and relaxing it with the learned potential PET-OMat"}, "ground_state": {"method": "r²SCAN", "program": "our DFT code", "energy_above_hull_meV_per_atom": 76, "magnetic_order": "antiferromagnetic"}, "notes_on_the_results": {"notes": ["Within 1.5 eV of the Fermi level the density of states, per eV and atom and averaged over about 0.1 eV, is highest (1.33) at −1.05 eV. Within 1.5 eV of the Fermi level it is lowest (0.49) at +0.40 eV."]}, "run_times": {"this_property": ["Our DFT code, r²SCAN single point with density of states (15 atoms, 8×8×8 k-mesh, 15×15×15 k-mesh for the density of states, spin-polarised): 12 min on 16 vCPUs (AMD EPYC)."]}}